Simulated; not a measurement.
{"formula": "CoNi3P2", "space_group": "Ibam", "property": "electric field gradients and quadrupole couplings", "method": {"name": "r²SCAN", "program": "our DFT code", "known_error": "In our tests on 74 crystals, 83 quadrupole couplings of various elements lay typically 10% from the measured ones, and within 25% four times in five, though small ones can be far off."}, "notes": ["The gradients are for atoms at rest. Vzz is the tensor's principal value of largest size. A coupling is the size of eQVzz/h, for the isotope's tabulated quadrupole moment Q (Stone, IAEA, INDC(NDS)-0833, 2021). A site's number counts its element's sites in the structure's order.", "The remaining notes are on the crystal's structure and ground state.", "r²SCAN puts the magnetic metals Cr, Fe and Co too low in energy beside many of their compounds, so one that has been made can seem unstable, most of all where that element is among its competing phases."], "caution": "Some of these results are doubtful; see the notes after them.", "values": {"sites": {"Co": {"Vzz_1e21_V_per_m2": 0.35, "asymmetry": 0.12, "Vzz_axis": "along b", "isotope": "59Co", "quadrupole_coupling_size_MHz": 3.54, "highest_NQR_line_MHz": 0.757}, "Ni1": {"Vzz_1e21_V_per_m2": 1.78, "asymmetry": 0.49, "isotope": "61Ni", "quadrupole_coupling_size_MHz": 6.97, "highest_NQR_line_MHz": 3.62}, "Ni2": {"Vzz_1e21_V_per_m2": 0.63, "asymmetry": 0.1, "isotope": "61Ni", "quadrupole_coupling_size_MHz": 2.46, "highest_NQR_line_MHz": 1.23}, "P": {"Vzz_1e21_V_per_m2": -4.05, "asymmetry": 0.12}}}, "structure": {"cell": {"a": 4.879, "b": 11.067, "c": 4.914}, "sites": [["Co", "4a", 0, 0, 0.25], ["Ni", "4b", 0.5, 0, 0.25], ["Ni", "8j", 0.2489, 0.319, 0], ["P", "8j", 0.2394, 0.1262, 0]], "relaxed_in": "r²SCAN", "starting_structure": "a calculated one from the Alexandria database"}, "ground_state": {"method": "r²SCAN", "program": "our DFT code", "energy_above_hull_meV_per_atom": 58, "magnetic_order": "none"}, "notes_on_the_results": {"notes": ["At Co, a coarser mesh of k-points changes the gradient by 14%.", "By Löwdin's projections, Co's d orbitals hold 8.06 electrons, and dxy + dx²−y² − (dxz + dyz)/2 − dz² is −0.04, with z along the axis of Vzz. These counts move charge from anions to cations, so they compare only between sites with like neighbours, and to about 0.03 electron. A positive imbalance makes Vzz more positive, but uneven p orbitals, which aren't counted, often outweigh it.", "The gradient at Ni1 and Ni2 is less sure than the known error says. In our repeats of gradients over 0.3 × 10²¹ V/m² that passed our other checks, our DFT code's and VASP's sizes differed by over a quarter at 17 of 48 sites of Ni and 12 of 44 of Ir, against 4% of all others.", "At Ni1, Ni2 and P, a coarser mesh of k-points may change the gradient by up to a quarter, or by 0.04 × 10²¹ V/m² where it is small."]}, "run_times": {"this_property": ["Our DFT code, r²SCAN single point with electric field gradients, 2 runs (12 atoms): 16 s (720 k-points) and 24 s (1,600 k-points) on 16 vCPUs (AMD EPYC).", "Our DFT code, r²SCAN single point (12 atoms, 720 k-points): 17 s on 16 vCPUs (AMD EPYC).", "Together these used 15 vCPU-minutes."]}}